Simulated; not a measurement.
{"step": "Al(C2H5)3Cl* + Rh(CO)2* → Al(C2H5)2Cl* + Rh(C2H5)(CO)2*", "face": "RhAl(110)", "about": "Part of a network of reactions for the thermal atomic layer deposition of RhAl on itself. The slab was cut from the crystal at rev-vdW-DF2's lattice (a = 2.990 Å), and is 6.4 Å thick, with its lowest 50% of atoms held and Al and Rh outermost. In rev-vdW-DF2 it had the lowest surface energy of 8 endings of 5 low-index faces that aren't polar, each in its smallest cell, at chemical potentials midway between those of the film's equilibria with its two neighbouring solids. In rev-vdW-DF2's tests of this slab with Cl, CO and an adatom, a finer k-mesh than the energies' moved an energy of adsorption by up to 0.04 eV (2.3%), a wider cell (where the site was the same) by 0.009 eV (0.5%), and more held layers by 0.06 eV (3.7%), where the percentages are of those energies' mean size.", "method": "Plane-wave PAW DFT in our DFT code. rev-vdW-DF2 made the structures and vibrations, from starts that learned potentials proposed, and r²SCAN+rVV10, optB88-vdW and RPBE are single points on those structures. optB88-vdW is close kin to rev-vdW-DF2, so their agreement shows little, and RPBE has no dispersion, so it binds large fragments too weakly. A star marks what is adsorbed. Each fragment is alone in its cell on a clean face, where a film that grows is crowded and rough. Energies are electronic, with no zero-point energy unless they say so. The slab is Al56Rh56, with its lowest 56 atoms held, in a cell of 1.77 nm² by 27.5 Å, with a dipole correction. Its k-mesh is 2×2 shifted for structures and 2×2 shifted for energies, which are extrapolated from a Gaussian smearing of 0.2 eV. Each energy had a search for lower electronic states. rev-vdW-DF2's also tested for a magnet, and the other methods have spin only where it found one. Wavenumbers are with the slab held still, so by the reduced mass the stretch of a bond to one of its atoms is too low, by up to about half where that atom is much the lighter. Reactants and products are each at their lowest found, and apart, from runs that aren't among those timed here. Atoms count as bonded within 1.22 times the sum of their covalent radii plus 0.1 Å, and hollows of different stacking aren't told apart.", "search": "The learned potential PET-MAD began 18 scans and 40 guesses with the bonds half made, and refined the lowest, which it also tried at 24 other places. Another learned potential climbed from 32 copies of the lowest tops. DFT tried 1 of the lowest paths, and a lower one may exist. Moves between sites and conformers are taken to be faster than the step. One calculator jumped between all these structures, which is the likely cause of any warning on its trajectory's energy.", "known_errors": ["Against 15 barriers of small molecules on Ru, Rh, Ir and NiAl, derived from measurements (three are those of functionals that match molecular beams, one of them RPBE), the mean absolute error was 0.41 eV (46% of the mean size) in rev-vdW-DF2, 0.50 (55%) in r²SCAN+rVV10, 0.35 (39%) in optB88-vdW and 0.16 (18%) in RPBE. On average rev-vdW-DF2 put the 7 from the gas 0.56 eV (77%) too low, the 5 splittings on the surface 0.29 eV (31%) too low and the 3 recombinations 0.28 eV (22%) too high. In rev-vdW-DF2, 29 differences between them of over 0.2 eV (0.87 on average) were 58% off, and 86% had the right sign. So rev-vdW-DF2 missed our pass mark (0.2 eV and 25%, with differences under 50% off and 85% right in sign). RPBE met it. Trends between faces are barely tested. No measured case had a halogen, a precursor or a large ligand, or was on Mo or a silicide.", "In all 26 whole reactions that were checked against tabulated enthalpies (of metal halides, carbonyls and RuO₄), all four methods put the way from the gaseous precursor to the film too far uphill, by a mean 1.6 to 1.9 eV a molecule (47% to 57% of the mean size). Their spread doesn't show this error, and how it's shared among the steps is unknown.", "A random 162 steps were searched again on PET-MAD alone, about three times as hard and from another seed. In rev-vdW-DF2 its top was over 0.1 eV lower (about 14% of a typical barrier) in 24, and that much higher in 11. Only 10 of the lower ones were converged saddles that lead to the products, and those were at most 0.5 eV lower.", "As a test of the program alone, VASP made r²SCAN+rVV10 single points on the same structures for 1099 steps of smaller fragments without spin. Its barriers differed from our DFT code's by a mean 0.004 eV (0.6% of their mean size), and by at most 0.03."], "outcome": "On the lowest proposed path DFT couldn't converge this step's saddle, so the barrier is only an estimate, which may be too high or too low. The top is no stationary point: DFT relaxed it with its reacting coordinates held where PET-MAD's path was highest, and with springs on any other bond within the adsorbate that was about to part. ", "reaction_energy_eV": {"rev-vdW-DF2": -0.61, "r²SCAN+rVV10": -0.64, "optB88-vdW": -0.49, "RPBE": -0.39, "range": "0.25 eV, 47% of their mean size (0.15 eV without RPBE)", "signs": "agree"}, "in_rev-vdW-DF2": {"apart": {"Al(C2H5)3Cl*": "C to 1 Rh; Cl to 1 Rh", "Rh(CO)2*": "Rh to 2 Al and 2 Rh; C to 1 Rh (×2)", "Al(C2H5)2Cl*": "Al to 2 Al and 2 Rh; C to 1 Rh; Cl to 1 Al", "Rh(C2H5)(CO)2*": "Rh to 2 Al and 2 Rh; C to 1 Rh (×2)"}, "at_the_top": {"bonds_to_the_slab_Å": {"Cl23–Rh(s)": [2.67], "Rh24–Al(s)": [2.38, 2.51], "Rh24–Rh(s)": [2.79, 2.81], "C25–Rh(s)": [2.13], "C27–Rh(s)": [2.05]}, "own_bonds_Å": {"Al1–C2": 1.96, "C2–C5": 1.54, "Al1–H10": 2.01, "C9–C12": 1.51, "Al1–C16": 1.96, "C16–C19": 1.54, "Al1–Cl23": 2.25, "C9–Rh24": 2.16, "Rh24–C25": 1.98, "C25–O26": 1.18, "Rh24–C27": 2.02, "C27–O28": 1.18}, "bader_charge_e": -1.23, "bader_charges_e": {"Al1": 2.21, "C2": -0.67, "C5": 0.03, "C9": -0.13, "C12": 0.03, "C16": -0.68, "C19": 0.02, "Cl23": -0.76, "Rh24": -0.42, "C25": 0.82, "O26": -1.11, "C27": 0.79, "O28": -1.11}, "work_function_eV": {"clean": 5.02, "with_it": 4.74}, "d_band_centre_of_the_bonded_atoms_when_clean_eV": -1.62, "largest_move_of_a_slab_atom_Å": 0.17, "wavenumbers_cm-1": "54i 24 34 37 48 54 56 61 70 74 85 96 104 118 124 137 143 152 169 180 193 210 219 224 239 279 293 335 348 368 377 401 429 444 449 536 569 638 662 671 890 894 899 917 929 939 963 968 1006 1048 1171 1173 1177 1201 1217 1338 1360 1363 1368 1379 1397 1433 1434 1441 1447 1450 1460 1792 1823 2738 2906 2914 2924 2929 2931 2952 2970 2973 2977 2984 2987 2995 2998 3024"}}, "notes": ["Whatever has over nine atoms other than H is in a wider cell than the rest. Each energy is taken against its own cell's clean slab."], "run_times": ["a search for a fragment's poses with the learned potential PET-MAD (135 atoms): 1,123 s on 16 vCPUs (AMD EPYC).", "a search for a step's saddles with the learned potential PET-MAD (140 atoms): 4,486 s on 16 vCPUs (Intel Xeon).", "rev-vdW-DF2 search for a saddle and its ends in our DFT code, with the learned potential PET-MAD choosing the steps, 2 runs (140 atoms): 2,026 to 7,320 s each on 16 vCPUs (Intel Xeon).", "rev-vdW-DF2 relaxation of a slab in our DFT code (112 atoms): 67 s on 16 vCPUs (AMD EPYC).", "rev-vdW-DF2 single point on a slab in our DFT code, with a search for lower electronic states, 3 runs (112 to 140 atoms): 45 to 502 s each on 16 vCPUs (AMD EPYC, Intel Xeon).", "r²SCAN+rVV10 single point on a slab in our DFT code, with a search for lower electronic states, 2 runs (112 to 140 atoms): 139 to 332 s each on 16 vCPUs (AMD EPYC, Intel Xeon).", "optB88-vdW single point on a slab in our DFT code, with a search for lower electronic states, 2 runs (112 to 140 atoms): 38 to 66 s each on 16 vCPUs (AMD EPYC).", "RPBE single point on a slab in our DFT code, with a search for lower electronic states, 2 runs (112 to 140 atoms): 48 to 65 s each on 16 vCPUs (AMD EPYC).", "searches for saddles and their ends with a learned potential, and not DFT (140 atoms): 53 s on one shared H100.", "rev-vdW-DF2 force constants of an adsorbate by finite differences in our DFT code, 5 runs (140 atoms): 754 to 2,977 s each on 16 vCPUs (AMD EPYC, Intel Xeon)."]}